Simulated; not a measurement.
{"formula": "SrPd2P2", "space_group": "I4/mmm", "property": "shifts of the vibrations at Γ with pressure", "method": {"name": "harmonic modes at Γ, from force constants by perturbation theory in r²SCAN, in cells with 2% less and more volume, with the shape and atoms relaxed", "program": "The DFT code, with our own scripts for the modes and their slopes", "known_error": "In our only test on a metal, Sb, the slope was nearly twice the measured one, while in 14 insulators without moments, half of 62 measured slopes, all under 10 cm⁻¹ per GPa, were met within 0.4."}, "notes": ["A Grüneisen parameter is −d ln ν/d ln V, and a slope is that times the frequency over the bulk modulus, both at zero pressure and 0 K.", "In our tests, two codes' Grüneisen parameters differed by up to 0.15 for lines above 170 cm⁻¹, and mostly by up to 0.4 for those from 90 to 150, and none under 90 was compared. For a line near 90 cm⁻¹ that pressure softens fast, they were −5.9 and −4.4.", "In our tests on 20 non-magnetic metals in r²SCAN, 1.5 times the k-points along each axis changed the highest line's Grüneisen parameter by 3% or less in 18, and by 10 and 14% in the other two.", "The k-points can move a metal's low modes far: in our tests a denser mesh raised one by half in one metal, and made a large imaginary one real in another."], "caution": "Some of these results are doubtful; see the notes after them.", "values": {"highest_mode_slope_cm-1_per_GPa": 10.8, "highest_mode_gruneisen_parameter": 3.18, "least_gruneisen_parameter_of_modes_from_50_cm-1": 1.62, "modes": [{"frequency_cm-1": 79, "symmetry": "B1g", "allowed_in": "Raman", "gruneisen_parameter": 3.5, "slope_cm-1_per_GPa": 2.5, "kinetic_energy_and_motion": "Pd 100%"}, {"frequency_cm-1": 82, "symmetry": "Eg", "allowed_in": "Raman", "gruneisen_parameter": 5.2, "slope_cm-1_per_GPa": 3.9, "kinetic_energy_and_motion": "Pd 96%"}, {"frequency_cm-1": 122, "symmetry": "Eu", "allowed_in": "infrared", "gruneisen_parameter": 2.6, "slope_cm-1_per_GPa": 2.8, "kinetic_energy_and_motion": "Sr 59%, Pd 37%"}, {"frequency_cm-1": 162, "symmetry": "A2u", "allowed_in": "infrared", "gruneisen_parameter": 1.9, "slope_cm-1_per_GPa": 2.8, "kinetic_energy_and_motion": "Sr 74%, Pd 25%"}, {"frequency_cm-1": 185, "symmetry": "A2u", "allowed_in": "infrared", "gruneisen_parameter": 2.48, "slope_cm-1_per_GPa": 4.1, "kinetic_energy_and_motion": "P 82%, Pd 17%; shifts P₂ groups"}, {"frequency_cm-1": 219, "symmetry": "Eu", "allowed_in": "infrared", "gruneisen_parameter": 2.52, "slope_cm-1_per_GPa": 4.9, "kinetic_energy_and_motion": "P 79%, Sr 17%; shifts P₂ groups"}, {"frequency_cm-1": 262, "symmetry": "Eg", "allowed_in": "Raman", "gruneisen_parameter": 1.62, "slope_cm-1_per_GPa": 3.8, "kinetic_energy_and_motion": "P 96%; turns P₂ groups"}, {"frequency_cm-1": 378, "symmetry": "A1g", "allowed_in": "Raman", "gruneisen_parameter": 3.18, "slope_cm-1_per_GPa": 10.8, "kinetic_energy_and_motion": "P 100%; stretches P–P"}], "bulk_modulus_GPa": 111, "percent_change_of_axes_for_1_percent_of_volume": {"a": 0.37, "c": 0.26}}, "structure": {"cell": {"a": 4.25, "c": 9.768}, "sites": [["Sr", "2a", 0, 0, 0], ["Pd", "4d", 0, 0.5, 0.25], ["P", "4e", 0, 0, 0.3862]], "relaxed_in": "r²SCAN", "starting_structure": "a measured one from the Crystallography Open Database"}, "ground_state": {"method": "r²SCAN", "program": "dft", "energy_above_hull_meV_per_atom": 6, "magnetic_order": "none"}, "notes_on_the_results": {"notes": ["If it's really a metal, free electrons largely hide the infrared lines.", "A separate calculation of its harmonic spectrum, by frozen waves, found no imaginary mode at its own wavevectors.", "The remaining notes are on the crystal's structure and ground state.", "Learned potentials relaxed some other structures of this formula and put them higher, and DFT didn't calculate them, so one may still be lower."]}, "run_times": {"this_property": ["r²SCAN relaxation in a fixed cell, 5 runs (5 atoms, 972 k-points): from 12 s (1 step) to 20 s (3 steps) on 4 vCPUs (AMD EPYC), summing to 82 s.", "r²SCAN DFPT Γ-point phonons with their ground state, 3 runs (5 atoms, 972 k-points): 67 to 86 s each on 16 vCPUs (AMD EPYC), summing to 3.9 min.", "Together these used 68 vCPU-minutes."]}}